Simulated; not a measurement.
{"formula": "IrBr2Cl", "space_group": "C2/m", "property": "band gap", "method": {"name": "HSE06, without phonons or spin–orbit coupling, but for the values that name the coupling", "program": "dft", "known_error": "We have no test on such crystals, and in our tests on nine compounds of Pd, Pt or Ir without moments, none an oxide, fluoride or chloride, HSE06 missed the measured gap by 0.3 eV on average, either way."}, "notes": ["If this gap lies between the filled and the empty d levels of Ir, excitations within that shell can absorb light far below it.", "HSE06's band edges were sought on its k-mesh, at points where the ground state's bands lie at or near their edges, and where its own levels pointed to a narrower gap. So a place that symmetry doesn't fix is usually taken from those bands, and is only rough.", "The change that spin–orbit coupling makes to the gap is from HSE06 made self-consistent with it.", "Coordinates of k are in the reciprocal axes of the conventional cell."], "structure": {"cell": {"a": 6.313, "b": 10.705, "c": 6.25, "beta": 108.6}, "sites": [["Ir", "4g", 0, 0.1641, 0], ["Br", "8j", 0.2462, 0.3269, 0.2336], ["Cl", "4i", 0.2123, 0, 0.2215]], "relaxed_in": "r²SCAN+rVV10", "starting_structure": "a calculated one from the Open Quantum Materials Database"}, "values": {"band_gap_eV": 2.94, "gap_type": "indirect", "valence_top_at": "zone-boundary point k = (0.5, 0.5, 0)", "conduction_bottom_at": "near k = (0.13, 1, 0.35)", "least_direct_gap_eV": 3.02, "least_direct_gap_at": "near k = (0.1, 1, 0.37)", "band_gap_with_spin_orbit_eV": 2.91, "least_direct_gap_with_spin_orbit_eV": 2.97}, "ground_state": {"method": "r²SCAN+rVV10", "program": "dft", "energy_above_hull_meV_per_atom": 6, "band_gap_eV": 1.88, "band_gap_with_spin_orbit_eV": 1.82, "magnetic_order": "none"}, "run_times": {"this_property": ["HSE06 single point with band energies, 2 runs (8 atoms): 9 s (3×3×3 k-mesh, bands at 3 k-points) and 16 s (60 k-points, bands at 8 k-points) on 16 vCPUs (AMD EPYC).", "HSE06+SOC single point with band energies (8 atoms, 3×3×3 k-mesh, bands at 3 k-points): 47 s on 16 vCPUs (AMD EPYC).", "Together these used 19 vCPU-minutes."]}}